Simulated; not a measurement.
{"formula": "GdFe2GeP", "space_group": "I4mm", "property": "band gap", "method": {"name": "HSE06, without phonons or spin–orbit coupling", "program": "dft", "known_error": "In our tests HSE06 closed several narrow gaps, of up to 0.3 eV, and an optical one of 0.75 eV. A zero can also be false where the real crystal has a lower symmetry."}, "notes": ["The run keeps the crystal's symmetry, so it could miss a gap that needs orbitals or charges to order.", "The remaining notes are on the crystal's structure and ground state.", "r²SCAN puts the magnetic metals Cr, Fe and Co too low in energy beside many of their compounds, so one that has been made can seem unstable, most of all where that element is among its competing phases.", "r²SCAN can give a metal moments that are too large, or that the real one lacks, and can choose the wrong order."], "caution": "The crystal's structure or ground state is in some doubt; see the notes after the results.", "structure": {"cell": {"a": 3.938, "c": 10.166}, "sites": [["Gd", "2a", 0, 0, 0], ["Fe", "4b", 0, 0.5, 0.2373], ["Ge", "2a", 0, 0, 0.3719], ["P", "2a", 0, 0, 0.6239]], "relaxed_in": "r²SCAN", "starting_structure": "a calculated one from the Open Quantum Materials Database"}, "values": {"band_gap_eV": 0.0}, "ground_state": {"method": "r²SCAN", "program": "dft", "energy_above_hull_meV_per_atom": 119, "band_gap_eV": 0.0, "magnetic_order": "antiferromagnetic"}, "notes_on_the_results": {"notes": ["The remaining notes are on the crystal's structure and ground state.", "In its magnetic order, a distortion strains the crystal by up to 1.5% and shifts atoms by up to 0.01 Å, which is averaged out in the structure that is given."]}, "run_times": {"this_property": ["HSE06 single point with band energies, 2 runs (10 atoms, 90 k-points, bands at 14 k-points, spin-polarised): 2.0 to 2.9 min each on 16 vCPUs (Intel Xeon).", "PBEsol+U single point, 2 runs (10 atoms, 20 k-points, spin-polarised): 10 to 12 s each on 4 vCPUs (Intel Xeon).", "PBEsol+U search for the lowest filling of the orbitals (10 atoms, 20 k-points, spin-polarised, light settings): 5.7 min on 4 vCPUs (Intel Xeon).", "Together these used 1.7 vCPU-hours."]}}